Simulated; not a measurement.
{"formula": "Gd3Mn2C6", "space_group": "P6_3/m", "property": "Bader charges", "method": {"name": "r²SCAN, with Bader's analysis of the density", "program": "our DFT code", "known_error": "In our tests on over 100 crystals, our DFT code's and VASP's mean charges of an element differed by 0.01 e in the median, and by about 0.3 e at most, in perchlorates, where our DFT code's match a calculation with all the electrons."}, "notes": ["Sites are numbered by element in the order of the structure's list, and are given only where an element's atoms differ by 0.05 e or more.", "A Bader charge is not an oxidation state: in a salt it's usually smaller, and in an alloy it also counts how the atoms share the space.", "Our own script averages the atoms' charges, and gives any maximum of the density on a bond between two like atoms of a non-metal or metalloid to those atoms.", "Electrons between the atoms, as in an electride, count as an atom's unless the density has a maximum there.", "The remaining notes are on the crystal's structure and ground state.", "r²SCAN can give a metal moments that are too large, or that the real one lacks, and can choose the wrong order."], "structure": {"cell": {"a": 8.151, "c": 5.05}, "sites": [["Gd", "6h", 0.3828, 0.0681, 0.25], ["Mn", "2b", 0, 0, 0], ["Mn", "2c", "1/3", "2/3", 0.25], ["C", "6h", 0.0376, 0.8091, 0.25], ["C", "6h", 0.1374, 0.7171, 0.25]], "relaxed_in": "r²SCAN", "starting_structure": "a calculated one from the Materials Project"}, "values": {"mean_charges_e": {"Gd": 1.67, "Mn": 0.7, "C": -1.07}, "charges_of_unlike_sites_e": {"Mn1": 1.08, "Mn2": 0.31, "C1": -0.98, "C2": -1.15}, "mean_basin_volumes_Å3": {"Gd": 16.8, "Mn": 12.5, "C": 11.6}}, "ground_state": {"method": "r²SCAN", "program": "our DFT code", "energy_above_hull_meV_per_atom": 9, "magnetic_order": "ferrimagnetic"}, "run_times": {"this_property": ["Our DFT code, r²SCAN single point with Bader charges (22 atoms, 360 k-points, spin-polarised): 75 s on 16 vCPUs (AMD EPYC)."]}}